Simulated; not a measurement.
{"formula": "TlC4O2F2", "space_group": "P-1", "property": "Seebeck coefficient against doping and temperature", "of": {"carriers": "electrons"}, "method": {"name": "Boltzmann equation at a constant relaxation time, on r²SCAN's bands with spin–orbit coupling", "program": "The DFT code and BoltzTraP2 26.3.1", "known_error": "In our only tests with gaps over 1 eV in r²SCAN, on three oxides and TiCoSb, whose gaps reach 2.2 eV, it fell short of all 14 measured coefficients, typically by a third. Our checks add no k-points between the lines that a note describes, so a value can occasionally be off by several times what they show, above all where many bands cross near an edge, as in a supercell."}, "notes": ["Each mass is that of one parabolic band with as many electrons and the same conductivity or Seebeck coefficient.", "The values without an axis are for grains of all orientations side by side. In so low a symmetry the axes are the conductivity's principal ones, which are found anew at each doping and temperature.", "While one sign of carrier conducts, the coefficient depends on how the relaxation time changes with energy, and not on its length. The second set of values has scattering in proportion to the density of states, which in doped crystals missed measurements by more, nearly always falling short, and sometimes had the wrong sign.", "The highest power factor is sought among the dopings of 10¹⁷ to 10²¹ per cm³ that give the coefficient the carriers' own sign, and leave the Fermi level within 0.5 eV of the gap.", "Doping only moves the Fermi level in the static crystal's bands, which is crude at 10²¹ per cm³. Phonon drag and polarons are left out, and whether the crystal can be so doped or so heated isn't calculated.", "The remaining notes are on the crystal's structure and ground state.", "The gap in r²SCAN is typically 20 to 30% too narrow, by our tests."], "structure": {"cell": {"a": 3.692, "b": 6.804, "c": 10.156, "alpha": 106.77, "beta": 93.74, "gamma": 92.96}, "sites": [["Tl", "2i", 0.1755, 0.2871, 0.0914], ["C", "2i", 0.3844, 0.8856, 0.5819], ["C", "2i", 0.4, 0.7943, 0.4417], ["C", "2i", 0.4643, 0.1912, 0.7979], ["C", "2i", 0.484, 0.0934, 0.6446], ["O", "2i", 0.3353, 0.3637, 0.8352], ["O", "2i", 0.4247, 0.9088, 0.1226], ["F", "2i", 0.2568, 0.7672, 0.656], ["F", "2i", 0.288, 0.5954, 0.3912]], "relaxed_in": "r²SCAN", "starting_structure": "a measured one from the Crystallography Open Database"}, "values": {"net_doping_per_cm3": [1e+18, 1e+19, 1e+20, 1e+21], "seebeck_coefficient_microvolt_per_K": {"300 K": [-521, -324, -144, -28], "600 K": [-607, -409, -217, -52], "900 K": [-652, -453, -257, -74]}, "seebeck_coefficient_with_scattering_by_density_of_states_microvolt_per_K": {"300 K": [-472, -276, -101, 11], "600 K": [-553, -356, -164, -3], "900 K": [-599, -401, -205, -26]}, "seebeck_coefficient_by_axis_microvolt_per_K": {"best conducting": {"300 K": [-519, -322, -142, -23], "600 K": [-603, -405, -212, -44], "900 K": [-645, -447, -250, -64]}, "second": {"300 K": [-523, -327, -147, -48], "600 K": [-620, -422, -232, -81], "900 K": [-675, -477, -282, -104]}, "third": {"300 K": [-525, -328, -146, -12], "600 K": [-604, -406, -212, -27], "900 K": [-639, -441, -243, -45]}}, "conductivity_over_relaxation_time_1e18_per_ohm_m_s": {"300 K": [0.025, 0.25, 2.4, 16], "600 K": [0.022, 0.22, 2.1, 14], "900 K": [0.018, 0.18, 1.7, 11]}, "conductivity_over_relaxation_time_by_axis_1e18_per_ohm_m_s": {"best conducting": {"300 K": [0.047, 0.47, 4.4, 27], "600 K": [0.04, 0.39, 3.8, 23], "900 K": [0.031, 0.31, 3.0, 19]}, "second": {"300 K": [0.017, 0.17, 1.6, 13], "600 K": [0.015, 0.15, 1.5, 12], "900 K": [0.013, 0.13, 1.3, 11]}, "third": {"300 K": [0.012, 0.12, 1.2, 7.0], "600 K": [0.011, 0.11, 1.0, 5.8], "900 K": [0.0085, 0.085, 0.81, 4.6]}}, "fermi_level_above_the_conduction_band_bottom_eV": {"300 K": [-0.09, -0.03, 0.05, 0.24], "600 K": [-0.24, -0.12, 0.01, 0.22], "900 K": [-0.42, -0.24, -0.05, 0.2]}, "conductivity_mass_in_electron_masses": {"300 K": [1.1, 1.1, 1.2, 1.8], "600 K": [1.3, 1.3, 1.3, 2.1], "900 K": [1.6, 1.6, 1.7, 2.5]}, "seebeck_mass_in_electron_masses": {"300 K": [1.2, 1.2, 1.2, 0.95], "600 K": [1.2, 1.2, 1.2, 0.88], "900 K": [1.1, 1.1, 1.1, 0.85]}, "highest_power_factor_over_relaxation_time_1e10_W_per_m_K2_s": {"300 K": 5.0, "600 K": 11, "900 K": 13}, "doping_at_that_power_factor_per_cm3": {"300 K": 1e+20, "600 K": 2e+20, "900 K": 3e+20}, "seebeck_coefficient_at_that_power_factor_microvolt_per_K": {"300 K": -141, "600 K": -166, "900 K": -182}, "gap_of_these_bands_eV": 3.1}, "ground_state": {"method": "r²SCAN", "program": "dft", "energy_above_hull_meV_per_atom": 264, "magnetic_order": "none"}, "notes_on_the_results": {"notes": ["The bands have a gap of 3.10 eV, against a gap of 3.15 eV without spin–orbit coupling.", "Within 0.3 eV of their bottom, the conduction bands have minima at the zone-boundary point k = (0.5, −0.5, 0) (one valley). Here k is in the reciprocal axes of the conventional cell. Valleys with a barrier of under 15 meV between them count as one. Where two bands cross, the interpolation can make the crossing look like a valley.", "The sums count the calculated bands' states within 1.2 eV of the band edges, with BoltzTraP2's limit on the Fermi function's argument (fd._FD_XMAX) set to 60. For the second set, our script finds the mean squared velocity at each energy in bins of 0.005 meV, on up to eight randomly shifted k-meshes.", "BoltzTraP2 interpolated the bands from 1,240 k-points that symmetry leaves distinct, and misses further points near the edges by about 1 meV. The crystal's lattice planes lie up to 9.7 Å apart, so each k-point near a band edge was put on a line of 12 across the zone, at right angles to those planes. As a check, the sums were repeated with lines of half as many, and with a Fourier series that is smoother from one line to the next, each time with other random shifts. That changes the given tables of Seebeck coefficients and conductivities by 1% or less, with a coefficient's size taken as at least 86 μV/K and at most 500."]}, "run_times": {"this_property": ["r²SCAN+SOC single point with band energies, 3 runs (18 atoms, 36 k-points): from 11 s (bands at 54 k-points) to 2.2 min (bands at 289 k-points) on 16 vCPUs, summing to 3.1 min.", "r²SCAN+SOC single point with band energies, 4 runs (18 atoms, 36 k-points, bands at 213 k-points): 34 s to 2.9 min each on 16 vCPUs (Intel Xeon), summing to 6.4 min.", "BoltzTraP2, band interpolation and Boltzmann transport, 3 runs (18 atoms, 9 bands): from 15 s (733 irreducible k-points) to 21 s (1,240 irreducible k-points) on 4 vCPUs (AMD EPYC), summing to 54 s.", "BoltzTraP2, band interpolation and search for valleys (18 atoms, 9 bands, 394 irreducible k-points): 6 s on 4 vCPUs (Intel Xeon).", "Together these used 2.6 vCPU-hours."]}}